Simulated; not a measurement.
{"formula": "Bi3TaO7", "space_group": "C222_1", "property": "electric field gradients and quadrupole couplings", "method": {"name": "r²SCAN", "program": "dft", "known_error": "In our tests on 74 crystals, 83 quadrupole couplings of various elements lay typically 10% from the measured ones, and within 25% four times in five, though small ones can be far off."}, "notes": ["The gradients are for atoms at rest. Vzz is the tensor's principal value of largest size. A coupling is the size of eQVzz/h, for the isotope's tabulated quadrupole moment Q (Stone, IAEA, INDC(NDS)-0833, 2021, and for Bi arXiv:2503.19488). A site's number counts its element's sites in the structure's order. The gradients are calculated with harder PAW data than usual, which can change the gradients at elements other than Bi by about a tenth.", "Spin–orbit coupling is left out, which can move the gradients at and beside Bi and Ta. In our tests it moved some heavy elements' by next to nothing, and Bi's in Bi₂Se₃ by over half.", "The remaining notes are on the crystal's structure and ground state.", "With spin–orbit coupling a gap in r²SCAN is usually too narrow, so it needn't be nearer the real one than the gap without."], "caution": "Some of these results are doubtful; see the notes after them.", "structure": {"cell": {"a": 7.876, "b": 10.931, "c": 7.608}, "sites": [["Bi", "4a", 0.0475, 0, 0], ["Bi", "8c", 0.2388, 0.2553, 0.7573], ["Ta", "4a", 0.5052, 0, 0], ["O", "4b", 0, 0.1354, 0.25], ["O", "4b", 0, 0.5527, 0.25], ["O", "4b", 0, 0.863, 0.25], ["O", "8c", 0.161, 0.3701, 0.0518], ["O", "8c", 0.2027, 0.3855, 0.4612]], "relaxed_in": "r²SCAN", "starting_structure": "a calculated one from the Alexandria database"}, "values": {"sites": {"Bi1": {"Vzz_1e21_V_per_m2": 7.73, "asymmetry": 0.41, "Vzz_axis": "along a", "isotope": "209Bi", "quadrupole_coupling_size_MHz": 78.9, "highest_NQR_line_MHz": 13.0}, "Bi2": {"Vzz_1e21_V_per_m2": -21.8, "asymmetry": 0.8, "Vzz_axis": "at 70° to its shortest bond (to O)", "isotope": "209Bi", "quadrupole_coupling_size_MHz": 222, "highest_NQR_line_MHz": 35.1}, "Ta": {"Vzz_1e21_V_per_m2": 3.94, "asymmetry": 0.95, "isotope": "181Ta", "quadrupole_coupling_size_MHz": 302, "highest_NQR_line_MHz": 58.4}, "O1": {"Vzz_1e21_V_per_m2": 0.94, "asymmetry": 0.3, "isotope": "17O", "quadrupole_coupling_size_MHz": 0.579, "highest_NQR_line_MHz": 0.171}, "O2": {"Vzz_1e21_V_per_m2": 0.77, "asymmetry": 0.85, "isotope": "17O", "quadrupole_coupling_size_MHz": 0.48, "highest_NQR_line_MHz": 0.13}, "O3": {"Vzz_1e21_V_per_m2": -0.36, "asymmetry": 0.11, "isotope": "17O", "quadrupole_coupling_size_MHz": 0.223, "highest_NQR_line_MHz": 0.067}, "O4": {"Vzz_1e21_V_per_m2": 3.16, "asymmetry": 0.57, "isotope": "17O", "quadrupole_coupling_size_MHz": 1.96, "highest_NQR_line_MHz": 0.556}, "O5": {"Vzz_1e21_V_per_m2": -3.28, "asymmetry": 0.82, "isotope": "17O", "quadrupole_coupling_size_MHz": 2.03, "highest_NQR_line_MHz": 0.553}}}, "ground_state": {"method": "r²SCAN", "program": "dft", "energy_above_hull_meV_per_atom": 20, "magnetic_order": "none"}, "notes_on_the_results": {"notes": ["By Löwdin's projections, Bi1's p orbital along the axis of Vzz holds 0.50 electrons, and the two across it 0.54 each on average; Bi2's p orbital along the axis of Vzz holds 0.57 electrons, and the two across it 0.51 each on average. These counts move charge from anions to cations, so they compare only between sites with like neighbours, and to about 0.03 electron. In our tests an imbalance of under 0.2 electron followed the gradient poorly.", "Where the asymmetry is near 1, Vzz's sign and axis say little.", "The remaining notes are on the crystal's structure and ground state.", "The crystal lies 20 meV per atom above another structure of this formula, one built by analogy with a form of Gd₃TaO₇, in space group P-1.", "Without spin–orbit coupling, a wide gap in r²SCAN of an oxide of Bi is typically within about 10% of the measured edge of absorption."]}, "run_times": {"this_property": ["r²SCAN single point with electric field gradients (22 atoms, 128 k-points, 800 eV cutoff): 2.5 min on 4 vCPUs (AMD EPYC).", "r²SCAN single point (22 atoms, 128 k-points): 45 s on 4 vCPUs (AMD EPYC).", "Together these used 13 vCPU-minutes."]}}